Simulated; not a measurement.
{"series": "Scattering at the faces of Ru (hcp), with one adsorbed C in the cell", "what_changes": "the face", "about": "These values are gathered from the members' own records, and the series may have further members that aren't given here. A pair of members is compared in the methods that have both. The methods disagree on it if two put it in opposite orders, each by more than any stated margin, and it's otherwise too close to tell if one is within that margin. Signs are counted likewise. A percentage is null where the mean size is within the margin. Agreement between methods doesn't show that they're right.", "quantities": [{"quantity": "the defect's cross-section, in Å²", "methods_and_checks": ["Plane-wave PAW DFT in the DFT code gave the probabilities with which the face reflects each Bloch state at the Fermi level of a half-infinite crystal into each other one. Boltzmann's equation then gave what that costs a current along the face, with the crystal's own band velocities and one mean free path for all states. Nothing is fitted. Structures were relaxed in r²SCAN (with rVV10 under a sheet), in cells about 1 nm wide, but for steps and ordered layers. A learned potential first relaxed any defects and roughness, and annealed or melted any cover that was laid at random, which may have ordered. All methods share those structures. Faces and their endings were chosen by their geometry, and not by their energies. drift_lost is 0 for a face that keeps every electron's velocity along it, and 1 for a diffuse one, and it passes 1 where electrons are turned back. One minus it is the specularity that gives a thick film the same resistivity under Fuchs' boundary condition on this crystal's own Fermi surface. That isn't the one that the free-electron formula would fit, nor the share that keeps its wavevector. The added resistivity times the thickness is for one such face on a film that is much thicker than the mean free path, and doesn't depend on that path. Both are means over the current's directions in the face, unless one is named. A point defect's cross-section is the rise in drift_lost over the flat bare face's, times the area for each defect. The atoms are frozen. Left out are roughness on scales beyond the cell, any conduction by surface states or by a covering layer itself, collisions while an electron lingers at the face, and a thin film's own quantised bands. This method missed its lab check. The main method differed from 14 measured rises in resistivity of thin single-crystal films, of 6 elemental metals, by a factor of 1.8 on average (all too low), with a guessed roughness or cover and the other face diffuse. In the one magnet it was over fourfold too low. It differed from 12 measured effects of covering or roughening a face by a factor of 2.0 on average, and on differences between one metal's covers did hardly better than predicting none. Nearly all of those measurements are from one laboratory. No compound has a firm check. Earlier calculations of scattering at faces missed too. For adsorbates in eight small cells, a cutoff of 570 eV, a thicker slab and a denser self-consistent mesh each moved drift_lost by at most 1.5%, four times the summed k-points by at most 3% (but one bare face's by 7%), and a deeper and finer relaxation by at most 6%. Cells 1.5 times as wide moved it by at most 3% for four rough faces and by +13% for an oxidised one, and raised four lone adsorbates' cross-sections by 0 to 23%. A smearing of 0.2 eV can itself change a face's reflections. Quantum wave packets, in tight-binding models fitted to DFT, were run on wide unrelaxed films 4 to 10 nm thick, with a lifetime of 15 fs. Their rise over the bulk's resistivity was the following multiple of this model's for the same finite film: 1.07 to 1.4 for rough Cu(111) and Cu(100), 1.4 to 1.6 for rough Rh(111), 1.6 to 2.4 for rough Mo(100), 0.8 to 0.9 for flat Cu(111), 1.2 to 1.3 for flat Rh(111), and 1.6 to 1.9 for flat Mo(100). On flat Cu(100) they gave a rise of 2 to 4%, where this model gives under 0.5%."], "members": [{"member": "Ru(0001)", "note": "It has one in each 101 Å².", "r²SCAN": 38.2, "PBEsol": 38.4, "LAK": 37.9}, {"member": "Ru(10-10), ending in Ru that lies 0.78 Å above the next layer", "note": "It has one in each 92 Å².", "r²SCAN": 22.8, "PBEsol": 22.9, "LAK": 21.9}, {"member": "Ru(10-11), ending in Ru that lies 0.34 Å above the next layer", "note": "It has one in each 105 Å².", "r²SCAN": 12.0, "PBEsol": 12.2, "LAK": 12.3}, {"member": "Ru(11-20)", "note": "It has one in each 80 Å².", "r²SCAN": 7.0, "PBEsol": 7.3, "LAK": 6.3}], "agreement": {"margin": 1.5, "all methods": {"on_each_member's_sign": {"agree": 4, "disagree": 0}, "on_each_pair's_order": {"agree": 6, "disagree": 0}}, "PBEsol against r²SCAN": {"on_each_member's_sign": {"agree": 4, "disagree": 0}, "on_each_pair's_order": {"agree": 6, "disagree": 0}, "mean_difference": 0.2, "mean_absolute_difference_as_percent_of_the_mean_size": 1.0, "mean_absolute_difference_in_changes_between_members_as_percent_of_their_mean_size": 0.6}, "LAK against r²SCAN": {"on_each_member's_sign": {"agree": 4, "disagree": 0}, "on_each_pair's_order": {"agree": 6, "disagree": 0}, "mean_difference": -0.4, "mean_absolute_difference_as_percent_of_the_mean_size": 2.8, "mean_absolute_difference_in_changes_between_members_as_percent_of_their_mean_size": 3.8}}}, {"quantity": "the rise in resistivity times thickness for one defect on each nm², in µΩ cm nm", "methods_and_checks": ["Plane-wave PAW DFT in the DFT code gave the probabilities with which the face reflects each Bloch state at the Fermi level of a half-infinite crystal into each other one. Boltzmann's equation then gave what that costs a current along the face, with the crystal's own band velocities and one mean free path for all states. Nothing is fitted. Structures were relaxed in r²SCAN (with rVV10 under a sheet), in cells about 1 nm wide, but for steps and ordered layers. A learned potential first relaxed any defects and roughness, and annealed or melted any cover that was laid at random, which may have ordered. All methods share those structures. Faces and their endings were chosen by their geometry, and not by their energies. drift_lost is 0 for a face that keeps every electron's velocity along it, and 1 for a diffuse one, and it passes 1 where electrons are turned back. One minus it is the specularity that gives a thick film the same resistivity under Fuchs' boundary condition on this crystal's own Fermi surface. That isn't the one that the free-electron formula would fit, nor the share that keeps its wavevector. The added resistivity times the thickness is for one such face on a film that is much thicker than the mean free path, and doesn't depend on that path. Both are means over the current's directions in the face, unless one is named. A point defect's cross-section is the rise in drift_lost over the flat bare face's, times the area for each defect. The atoms are frozen. Left out are roughness on scales beyond the cell, any conduction by surface states or by a covering layer itself, collisions while an electron lingers at the face, and a thin film's own quantised bands. This method missed its lab check. The main method differed from 14 measured rises in resistivity of thin single-crystal films, of 6 elemental metals, by a factor of 1.8 on average (all too low), with a guessed roughness or cover and the other face diffuse. In the one magnet it was over fourfold too low. It differed from 12 measured effects of covering or roughening a face by a factor of 2.0 on average, and on differences between one metal's covers did hardly better than predicting none. Nearly all of those measurements are from one laboratory. No compound has a firm check. Earlier calculations of scattering at faces missed too. For adsorbates in eight small cells, a cutoff of 570 eV, a thicker slab and a denser self-consistent mesh each moved drift_lost by at most 1.5%, four times the summed k-points by at most 3% (but one bare face's by 7%), and a deeper and finer relaxation by at most 6%. Cells 1.5 times as wide moved it by at most 3% for four rough faces and by +13% for an oxidised one, and raised four lone adsorbates' cross-sections by 0 to 23%. A smearing of 0.2 eV can itself change a face's reflections. Quantum wave packets, in tight-binding models fitted to DFT, were run on wide unrelaxed films 4 to 10 nm thick, with a lifetime of 15 fs. Their rise over the bulk's resistivity was the following multiple of this model's for the same finite film: 1.07 to 1.4 for rough Cu(111) and Cu(100), 1.4 to 1.6 for rough Rh(111), 1.6 to 2.4 for rough Mo(100), 0.8 to 0.9 for flat Cu(111), 1.2 to 1.3 for flat Rh(111), and 1.6 to 1.9 for flat Mo(100). On flat Cu(100) they gave a rise of 2 to 4%, where this model gives under 0.5%."], "members": [{"member": "Ru(0001)", "note": "It has one in each 101 Å².", "r²SCAN": 2.73, "PBEsol": 2.76, "LAK": 2.72}, {"member": "Ru(10-10), ending in Ru that lies 0.78 Å above the next layer", "note": "It has one in each 92 Å².", "r²SCAN": 1.54, "PBEsol": 1.56, "LAK": 1.48}, {"member": "Ru(10-11), ending in Ru that lies 0.34 Å above the next layer", "note": "It has one in each 105 Å².", "r²SCAN": 1.08, "PBEsol": 1.11, "LAK": 1.1}, {"member": "Ru(11-20)", "note": "It has one in each 80 Å².", "r²SCAN": 0.54, "PBEsol": 0.56, "LAK": 0.48}], "agreement": {"margin": 0.2, "all methods": {"on_each_member's_sign": {"agree": 4, "disagree": 0}, "on_each_pair's_order": {"agree": 6, "disagree": 0}}, "PBEsol against r²SCAN": {"on_each_member's_sign": {"agree": 4, "disagree": 0}, "on_each_pair's_order": {"agree": 6, "disagree": 0}, "mean_difference": 0.025, "mean_absolute_difference_as_percent_of_the_mean_size": 1.7, "mean_absolute_difference_in_changes_between_members_as_percent_of_their_mean_size": 0.6}, "LAK against r²SCAN": {"on_each_member's_sign": {"agree": 4, "disagree": 0}, "on_each_pair's_order": {"agree": 6, "disagree": 0}, "mean_difference": -0.0275, "mean_absolute_difference_as_percent_of_the_mean_size": 2.5, "mean_absolute_difference_in_changes_between_members_as_percent_of_their_mean_size": 4.1}}}]}